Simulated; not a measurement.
{"material": "Pt₂Si on GaAs(001)", "family": "semiconductors under one contact", "design": {"semiconductor": "GaAs", "face": "(001)", "contact": "Pt2Si"}, "name": "Pt₂Si on GaAs(001)", "semiconductor": "GaAs", "semiconductor_face": "(001)", "contact": "Pt2Si", "contact_structure": "ThH₂ type", "contact_space_group": "I4/mmm", "spin": "none, so any magnetic order is left out", "terminating_element": null, "segregated_element": null, "method": "Periodic cells of alternating semiconductor and contact, each with two interfaces and its own orientation of the contact, which takes the strain. The learned potential PET-MAD chose each cell's endings and arrangement. Our DFT code then relaxed all but the semiconductor's middle in r²SCAN (PAW, 480 eV). A barrier joins r²SCAN's Fermi level to the bulk's HSE06 band edges through the electrostatic potential in that middle, with spin–orbit coupling in the valence edge. It and the interface energy are means of the cell's two interfaces. The interface energy is against the bulk semiconductor and the strained contact, whose strain energy is the learned potential's, at the chemical potentials given, which are in the middle of any range that is left free, and against the pure element for any added atoms. That with no reservoir has each cell at the potentials that favour it least, of those that the two crystals allow. A relaxation has settled once its forces are under 0.12 eV/Å and the next step promises under 0.03 eV, or once they are under 0.35 eV/Å and two steps have gained under 0.03 eV.", "check_against_measurements": {"summary": "The calculated electron barriers were compared with 84 published values, for cleanly laid metals and a few silicides on 16 semiconductors, and their difference between two semiconductors under one contact was 0.42 eV off (root mean square), or 0.38 eV without two partly finished cases. Diamond, SiC, GaN and ZnO were then set aside, as their barriers had been 0.6 to 1.2 eV off in separate checks of changing the contact, and on the other eleven it was 0.30 eV off, against 0.58 eV for predicting none, with barriers that were 0.16 eV too low on average, and nearly 0.4 eV on ZnS, ZnTe and CdTe. The difference between two contacts on one III–V crystal was worse than predicting none, and so was that between two nitrides or other such compounds on Si or Ge. On Ge, counting a later comparison, six of the seven contacts that were calculated under 0.35 eV measure 0.49 to 0.60. The ordered alloys, InAs, GaSb, AlSb, AlP, BP, BAs, BeTe, CdSe, the polar faces of CdS, compound contacts on any of these but Si and Ge, hole barriers, interface energies and the effect of changing the face are unchecked.", "properties": {"electron barrier": {"bar": "missed, with an error in a change of 0.42 eV, against a bar of 0.40 and 1.50 for predicting no change, once two partly finished cases are counted", "least_change_taken_as_resolved": "0.45 eV"}}, "failed": {"a barrier's change between two contacts on one III–V crystal": "an error in a change of 0.22 eV, against a bar of 0.40 and 0.17 for predicting no change", "a barrier's change between two nitrides or other such compounds on Si or Ge": "an error in a change of 0.36 eV, against a bar of 0.40 and 0.26 for predicting no change"}}, "notes": ["arsenic's chemical potential is against its layers as r²SCAN relaxed them, which lie much further apart than in grey arsenic", "every interface is clean and at 0 K; the search lets the outer 3 to 4 Å of each crystal mix, which for a reactive metal can take up most or all of the contact, as that may be only 11 Å thick", "the search is short and can miss the lowest arrangement, and the barriers have no image lowering or band bending", "the k-mesh is shifted to leave out the zone's centre, so states at a band's very edge aren't sampled; a negative barrier means that the Fermi level lies in the band, and its size is rough", "VASP supplied the band edges' small steps from the k-mesh to the true extrema, and the spin–orbit shift"], "caution": "Some of these results are doubtful; see the notes after them.", "electron_barrier_eV": 0.93, "hole_barrier_eV": 0.3, "hse06_band_gap_eV": 1.23, "interface_energy_J_per_m2": 0.6, "interface_energy_with_no_reservoir_J_per_m2": 1.49, "values_are": "means over the cells", "cells_without_a_result": 0, "barrier_standard_error_eV": 0.07, "barrier_standard_error_is": "from the 0.14 eV by which such a contact's cells usually scatter", "chemical_potentials_against_the_elements_eV": {"Ga": -0.45, "As": -0.45, "Pt": -0.58, "Si": -1.16}, "cells": [{"contact_face": "(001)", "contact_strains_percent": [1.7, 1.7], "area_angstrom2": 64.3, "formula": "As28Ga32Pt40Si16", "electron_barrier_eV": 0.99, "hole_barrier_eV": 0.24, "interface_energy_J_per_m2": 0.51, "k_mesh": [4, 4, 1], "largest_force_eV_per_angstrom": 0.056, "relaxation_settled": true, "thickest_mixed_layer_angstrom": 0.0, "contact_atoms": 56, "contact_atoms_over_3.6_angstrom_from_the_semiconductors": 40, "structure_from_the_learned_potential": {"lattice_angstrom": [[8.019, 0.0, 0.0], [0.0, 8.019, 0.0], [3.994, 0.019, 34.992]], "species": ["Pt", "Pt", "Pt", "Pt", "Pt", "Pt", "Pt", "Pt", "Si", "Si", "Si", "Si", "Pt", "Pt", "Pt", "Pt", "Pt", "Pt", "Pt", "Pt", "Ga", "Ga", "Ga", "Ga", "As", "As", "As", "As", "Ga", "Ga", "Ga", "Ga", "As", "As", "As", "As", "Ga", "Ga", "Ga", "Ga", "As", "As", "As", "As", "Ga", "Ga", "Ga", "Ga", "As", "As", "As", "As", "Ga", "Ga", "Ga", "Ga", "As", "As", "As", "As", "Ga", "Ga", "Ga", "Ga", "As", "As", "As", "As", "Ga", "Ga", "Ga", "Ga", "As", "As", "As", "As", "Ga", "Ga", "Ga", "Ga", "Pt", "Pt", "Pt", "Pt", "Pt", "Pt", "Pt", "Pt", "Si", "Si", "Si", "Si", "Pt", "Pt", "Pt", "Pt", "Pt", "Pt", "Pt", "Pt", "Si", "Si", "Si", "Si", "Pt", "Pt", "Pt", "Pt", "Pt", "Pt", "Pt", "Pt", "Si", "Si", "Si", "Si"], "cartesian_positions_angstrom": [[4.013, 1.991, -14.612], [4.013, 6.001, -14.612], [0.003, 1.991, -14.612], [0.003, 6.001, -14.612], [6.017, 3.996, -14.611], [2.008, 3.996, -14.611], [2.008, 8.006, -14.611], [6.017, 8.006, -14.611], [0.004, 3.998, -13.083], [0.004, 8.008, -13.083], [4.014, 3.998, -13.083], [4.014, 8.008, -13.083], [2.008, 8.009, -11.708], [2.008, 4.0, -11.708], [6.018, 4.0, -11.708], [6.018, 8.009, -11.708], [0.002, 6.002, -11.695], [0.002, 1.993, -11.695], [4.012, 6.002, -11.695], [4.012, 1.993, -11.695], [2.009, 6.007, -10.062], [2.009, 1.997, -10.062], [6.018, 1.997, -10.062], [6.018, 6.007, -10.062], [6.017, 8.011, -8.526], [2.006, 8.012, -8.526], [2.006, 4.002, -8.526], [6.017, 4.002, -8.526], [0.002, 8.018, -7.097], [4.012, 4.008, -7.098], [4.012, -0.002, -7.098], [0.002, 4.008, -7.097], [4.011, 6.012, -5.677], [4.011, 2.002, -5.676], [8.021, 6.012, -5.676], [8.021, 2.002, -5.675], [6.015, 2.005, -4.253], [6.015, 6.015, -4.253], [2.005, 2.005, -4.253], [2.005, 6.015, -4.253], [6.015, 4.01, -2.835], [6.015, 0.0, -2.835], [2.005, 4.01, -2.835], [2.005, 0.0, -2.835], [0.0, 0.0, -1.418], [0.0, 4.01, -1.418], [4.01, 0.0, -1.418], [4.01, 4.01, -1.418], [0.0, 2.005, 0.0], [0.0, 6.015, 0.0], [4.01, 2.005, 0.0], [4.01, 6.015, 0.0], [2.005, 6.015, 1.418], [2.005, 2.005, 1.418], [6.015, 6.015, 1.418], [6.015, 2.005, 1.418], [2.005, 0.0, 2.835], [2.005, 4.01, 2.835], [6.015, 0.0, 2.835], [6.015, 4.01, 2.835], [4.01, 4.01, 4.253], [4.01, 0.0, 4.253], [8.019, 4.01, 4.253], [8.019, 0.0, 4.253], [4.009, 6.014, 5.676], [4.008, 2.004, 5.676], [8.018, 6.014, 5.676], [8.018, 2.004, 5.676], [6.014, 2.006, 7.099], [6.013, 6.016, 7.099], [2.004, 2.006, 7.099], [2.004, 6.016, 7.099], [6.009, 8.021, 8.526], [1.999, 4.011, 8.526], [1.999, 8.02, 8.526], [6.009, 4.011, 8.526], [4.002, 0.008, 10.064], [8.011, 0.008, 10.064], [4.002, 4.018, 10.064], [8.011, 4.018, 10.064], [8.008, 2.014, 11.696], [8.008, 6.023, 11.696], [3.999, 6.023, 11.696], [3.999, 2.014, 11.696], [6.005, 0.009, 11.71], [6.005, 4.019, 11.71], [1.995, 4.019, 11.71], [1.995, 0.009, 11.71], [6.004, 6.024, 13.085], [6.004, 2.015, 13.085], [1.994, 2.015, 13.085], [1.994, 6.024, 13.085], [6.002, 0.007, 14.61], [6.002, 4.016, 14.61], [1.992, 0.007, 14.61], [1.992, 4.016, 14.61], [8.007, 2.011, 14.613], [3.998, 6.021, 14.613], [3.998, 2.011, 14.613], [8.007, 6.021, 14.613], [3.998, 0.008, 16.037], [3.998, 4.017, 16.037], [8.008, 0.008, 16.037], [8.008, 4.017, 16.037], [3.997, 6.02, 17.496], [3.997, 2.011, 17.496], [8.007, 6.02, 17.496], [8.007, 2.011, 17.496], [6.003, 0.006, 17.497], [6.003, 4.016, 17.497], [1.993, 0.006, 17.497], [1.993, 4.016, 17.497], [1.993, 2.012, 18.956], [1.993, 6.022, 18.956], [6.003, 2.012, 18.956], [6.003, 6.022, 18.956]]}, "structure_relaxed_in_r2scan": {"lattice_angstrom": [[8.019, 0.0, 0.0], [0.0, 8.019, 0.0], [3.995, 0.02, 35.0]], "species": ["Pt", "Pt", "Pt", "Pt", "Pt", "Pt", "Pt", "Pt", "Si", "Si", "Si", "Si", "Pt", "Pt", "Pt", "Pt", "Pt", "Pt", "Pt", "Pt", "Ga", "Ga", "Ga", "Ga", "As", "As", "As", "As", "Ga", "Ga", "Ga", "Ga", "As", "As", "As", "As", "Ga", "Ga", "Ga", "Ga", "As", "As", "As", "As", "Ga", "Ga", "Ga", "Ga", "As", "As", "As", "As", "Ga", "Ga", "Ga", "Ga", "As", "As", "As", "As", "Ga", "Ga", "Ga", "Ga", "As", "As", "As", "As", "Ga", "Ga", "Ga", "Ga", "As", "As", "As", "As", "Ga", "Ga", "Ga", "Ga", "Pt", "Pt", "Pt", "Pt", "Pt", "Pt", "Pt", "Pt", "Si", "Si", "Si", "Si", "Pt", "Pt", "Pt", "Pt", "Pt", "Pt", "Pt", "Pt", "Si", "Si", "Si", "Si", "Pt", "Pt", "Pt", "Pt", "Pt", "Pt", "Pt", "Pt", "Si", "Si", "Si", "Si"], "cartesian_positions_angstrom": [[4.013, 1.992, -14.635], [4.013, 6.002, -14.635], [0.004, 1.992, -14.635], [0.004, 6.002, -14.635], [6.018, 3.997, -14.622], [2.009, 3.997, -14.622], [2.009, 8.007, -14.622], [6.018, 8.007, -14.622], [0.003, 3.998, -13.068], [0.003, 8.007, -13.068], [4.013, 3.998, -13.068], [4.013, 8.007, -13.068], [2.008, 8.009, -11.734], [2.008, 3.999, -11.734], [6.017, 3.999, -11.734], [6.017, 8.009, -11.734], [0.002, 6.003, -11.688], [0.002, 1.994, -11.688], [4.012, 6.003, -11.688], [4.012, 1.994, -11.688], [2.006, 6.005, -10.038], [2.006, 1.995, -10.038], [6.016, 1.995, -10.038], [6.016, 6.005, -10.038], [6.015, 8.011, -8.514], [2.006, 8.011, -8.514], [2.006, 4.002, -8.514], [6.016, 4.002, -8.514], [0.001, 8.016, -7.097], [4.011, 4.006, -7.098], [4.011, -0.003, -7.098], [0.001, 4.006, -7.097], [4.01, 6.012, -5.677], [4.01, 2.002, -5.677], [8.02, 6.012, -5.677], [8.02, 2.002, -5.677], [6.015, 2.005, -4.253], [6.015, 6.015, -4.253], [2.005, 2.005, -4.253], [2.005, 6.015, -4.253], [6.015, 4.01, -2.835], [6.015, 0.0, -2.835], [2.005, 4.01, -2.835], [2.005, 0.0, -2.835], [0.0, 0.0, -1.418], [0.0, 4.01, -1.418], [4.01, 0.0, -1.418], [4.01, 4.01, -1.418], [0.0, 2.005, 0.0], [0.0, 6.015, 0.0], [4.01, 2.005, 0.0], [4.01, 6.015, 0.0], [2.005, 6.015, 1.418], [2.005, 2.005, 1.418], [6.015, 6.015, 1.418], [6.015, 2.005, 1.418], [2.005, 0.0, 2.835], [2.005, 4.01, 2.835], [6.015, 0.0, 2.835], [6.015, 4.01, 2.835], [4.01, 4.01, 4.253], [4.01, 0.0, 4.253], [8.019, 4.01, 4.253], [8.019, 0.0, 4.253], [4.008, 6.015, 5.677], [4.008, 2.006, 5.677], [8.018, 6.015, 5.677], [8.018, 2.006, 5.677], [6.013, 2.006, 7.098], [6.013, 6.016, 7.098], [2.003, 2.006, 7.098], [2.003, 6.016, 7.098], [6.01, 8.021, 8.514], [2.0, 4.012, 8.514], [2.0, 8.021, 8.515], [6.01, 4.012, 8.515], [4.003, 0.005, 10.038], [8.013, 0.005, 10.038], [4.003, 4.015, 10.038], [8.013, 4.015, 10.038], [8.011, 2.01, 11.688], [8.011, 6.02, 11.688], [4.001, 6.02, 11.688], [4.001, 2.01, 11.688], [6.006, 0.006, 11.734], [6.006, 4.015, 11.734], [1.997, 4.015, 11.734], [1.997, 0.006, 11.734], [6.005, 6.021, 13.069], [6.005, 2.011, 13.069], [1.996, 2.011, 13.069], [1.996, 6.021, 13.069], [6.005, 0.007, 14.622], [6.005, 4.016, 14.622], [1.995, 0.007, 14.622], [1.995, 4.016, 14.622], [8.01, 2.011, 14.635], [4.0, 6.021, 14.635], [4.0, 2.011, 14.635], [8.01, 6.021, 14.635], [4.0, 0.006, 16.038], [4.0, 4.016, 16.038], [8.009, 0.006, 16.038], [8.009, 4.016, 16.038], [3.999, 6.021, 17.5], [3.999, 2.011, 17.5], [8.009, 6.021, 17.5], [8.009, 2.011, 17.5], [6.004, 0.006, 17.5], [6.004, 4.016, 17.5], [1.994, 0.006, 17.5], [1.994, 4.016, 17.5], [1.994, 2.011, 18.963], [1.994, 6.021, 18.963], [6.004, 2.011, 18.963], [6.004, 6.021, 18.963]]}}, {"contact_face": "(110)", "contact_strains_percent": [1.7, -4.9], "area_angstrom2": 64.3, "formula": "As28Ga32Pt40Si16", "electron_barrier_eV": 0.99, "hole_barrier_eV": 0.24, "interface_energy_J_per_m2": 0.51, "k_mesh": [4, 4, 1], "largest_force_eV_per_angstrom": 0.054, "relaxation_settled": true, "thickest_mixed_layer_angstrom": 0.0, "contact_atoms": 56, "contact_atoms_over_3.6_angstrom_from_the_semiconductors": 40, "structure_from_the_learned_potential": {"lattice_angstrom": [[8.019, 0.0, 0.0], [0.0, 8.019, 0.0], [3.993, -3.991, 34.992]], "species": ["Pt", "Pt", "Pt", "Pt", "Pt", "Pt", "Pt", "Pt", "Si", "Si", "Si", "Si", "Pt", "Pt", "Pt", "Pt", "Pt", "Pt", "Pt", "Pt", "Ga", "Ga", "Ga", "Ga", "As", "As", "As", "As", "Ga", "Ga", "Ga", "Ga", "As", "As", "As", "As", "Ga", "Ga", "Ga", "Ga", "As", "As", "As", "As", "Ga", "Ga", "Ga", "Ga", "As", "As", "As", "As", "Ga", "Ga", "Ga", "Ga", "As", "As", "As", "As", "Ga", "Ga", "Ga", "Ga", "As", "As", "As", "As", "Ga", "Ga", "Ga", "Ga", "As", "As", "As", "As", "Ga", "Ga", "Ga", "Ga", "Pt", "Pt", "Pt", "Pt", "Pt", "Pt", "Pt", "Pt", "Si", "Si", "Si", "Si", "Pt", "Pt", "Pt", "Pt", "Pt", "Pt", "Pt", "Pt", "Si", "Si", "Si", "Si", "Pt", "Pt", "Pt", "Pt", "Pt", "Pt", "Pt", "Pt", "Si", "Si", "Si", "Si"], "cartesian_positions_angstrom": [[4.013, 1.992, -14.612], [0.003, 1.992, -14.612], [4.013, 6.002, -14.612], [0.003, 6.002, -14.612], [2.008, 3.996, -14.611], [6.017, 3.996, -14.611], [6.017, 8.006, -14.611], [2.008, 8.006, -14.611], [4.014, 3.999, -13.083], [4.014, 8.008, -13.083], [0.004, 8.008, -13.083], [0.004, 3.999, -13.083], [2.008, 4.0, -11.708], [6.018, 4.0, -11.708], [2.008, 8.01, -11.708], [6.018, 8.01, -11.708], [4.012, 6.003, -11.695], [4.012, 1.993, -11.695], [0.002, 6.003, -11.695], [0.002, 1.993, -11.695], [2.009, 6.007, -10.062], [6.018, 1.998, -10.062], [6.018, 6.007, -10.062], [2.009, 1.998, -10.062], [2.007, 4.002, -8.526], [2.007, 8.012, -8.526], [6.017, 8.012, -8.525], [6.017, 4.002, -8.526], [4.012, 4.008, -7.097], [4.012, -0.002, -7.097], [0.003, -0.002, -7.097], [0.002, 4.008, -7.097], [4.011, 6.012, -5.675], [4.011, 2.003, -5.676], [8.02, 6.012, -5.675], [8.02, 2.002, -5.676], [6.015, 2.005, -4.253], [6.015, 6.015, -4.253], [2.005, 2.005, -4.253], [2.005, 6.015, -4.253], [6.015, 4.01, -2.835], [6.015, 0.0, -2.835], [2.005, 4.01, -2.835], [2.005, 0.0, -2.835], [0.0, 0.0, -1.418], [0.0, 4.01, -1.418], [4.01, 0.0, -1.418], [4.01, 4.01, -1.418], [0.0, 2.005, 0.0], [0.0, 6.015, 0.0], [4.01, 2.005, 0.0], [4.01, 6.015, 0.0], [2.005, 6.015, 1.418], [2.005, 2.005, 1.418], [6.015, 6.015, 1.418], [6.015, 2.005, 1.418], [2.005, 0.0, 2.835], [2.005, 4.01, 2.835], [6.015, 0.0, 2.835], [6.015, 4.01, 2.835], [4.01, 4.01, 4.253], [4.01, 0.0, 4.253], [8.019, 4.01, 4.253], [8.019, 0.0, 4.253], [4.009, 6.014, 5.676], [4.009, 2.004, 5.676], [8.018, 6.014, 5.676], [8.018, 2.004, 5.676], [6.013, 2.006, 7.098], [6.013, 6.016, 7.099], [2.004, 2.006, 7.098], [2.004, 6.016, 7.099], [6.009, 8.021, 8.526], [6.009, 4.01, 8.526], [1.999, 8.021, 8.526], [1.999, 4.01, 8.526], [8.011, 0.009, 10.064], [4.001, 0.008, 10.064], [4.002, 4.018, 10.064], [8.011, 4.018, 10.064], [3.998, 2.014, 11.696], [8.008, 2.014, 11.696], [8.008, 6.023, 11.696], [3.998, 6.023, 11.696], [1.995, 4.019, 11.71], [1.995, 0.009, 11.71], [6.005, 0.009, 11.71], [6.005, 4.019, 11.71], [1.994, 2.015, 13.085], [6.003, 6.024, 13.085], [1.994, 6.024, 13.085], [6.003, 2.015, 13.085], [1.992, 4.016, 14.61], [1.992, 0.007, 14.61], [6.001, 0.007, 14.61], [6.001, 4.016, 14.61], [8.007, 2.011, 14.613], [3.997, 6.021, 14.613], [8.007, 6.021, 14.613], [3.997, 2.011, 14.613], [3.998, 0.008, 16.037], [3.998, 4.017, 16.037], [8.008, 0.008, 16.037], [8.008, 4.017, 16.037], [3.997, 2.011, 17.496], [3.997, 6.02, 17.496], [8.007, 2.011, 17.496], [8.007, 6.02, 17.496], [6.002, 0.006, 17.497], [6.002, 4.016, 17.497], [1.993, 0.006, 17.497], [1.993, 4.016, 17.497], [1.993, 2.012, 18.956], [1.993, 6.022, 18.956], [6.003, 2.012, 18.956], [6.003, 6.022, 18.956]]}, "structure_relaxed_in_r2scan": {"lattice_angstrom": [[8.019, 0.0, 0.0], [0.0, 8.019, 0.0], [3.995, -3.993, 34.995]], "species": ["Pt", "Pt", "Pt", "Pt", "Pt", "Pt", "Pt", "Pt", "Si", "Si", "Si", "Si", "Pt", "Pt", "Pt", "Pt", "Pt", "Pt", "Pt", "Pt", "Ga", "Ga", "Ga", "Ga", "As", "As", "As", "As", "Ga", "Ga", "Ga", "Ga", "As", "As", "As", "As", "Ga", "Ga", "Ga", "Ga", "As", "As", "As", "As", "Ga", "Ga", "Ga", "Ga", "As", "As", "As", "As", "Ga", "Ga", "Ga", "Ga", "As", "As", "As", "As", "Ga", "Ga", "Ga", "Ga", "As", "As", "As", "As", "Ga", "Ga", "Ga", "Ga", "As", "As", "As", "As", "Ga", "Ga", "Ga", "Ga", "Pt", "Pt", "Pt", "Pt", "Pt", "Pt", "Pt", "Pt", "Si", "Si", "Si", "Si", "Pt", "Pt", "Pt", "Pt", "Pt", "Pt", "Pt", "Pt", "Si", "Si", "Si", "Si", "Pt", "Pt", "Pt", "Pt", "Pt", "Pt", "Pt", "Pt", "Si", "Si", "Si", "Si"], "cartesian_positions_angstrom": [[4.013, 1.994, -14.631], [0.004, 1.994, -14.631], [4.013, 6.004, -14.631], [0.004, 6.004, -14.631], [2.008, 3.998, -14.618], [6.018, 3.998, -14.618], [6.018, 8.008, -14.618], [2.008, 8.008, -14.618], [4.012, 3.999, -13.066], [4.012, 8.009, -13.066], [0.003, 8.009, -13.066], [0.003, 3.999, -13.066], [2.007, 4.0, -11.733], [6.017, 4.0, -11.733], [2.007, 8.01, -11.733], [6.017, 8.01, -11.733], [4.012, 6.005, -11.686], [4.012, 1.995, -11.686], [0.002, 6.005, -11.686], [0.002, 1.995, -11.686], [2.006, 6.006, -10.038], [6.016, 1.997, -10.038], [6.016, 6.006, -10.038], [2.006, 1.997, -10.038], [2.006, 4.003, -8.514], [2.006, 8.012, -8.515], [6.016, 8.012, -8.514], [6.016, 4.003, -8.515], [4.011, 4.007, -7.098], [4.011, -0.003, -7.098], [0.002, -0.003, -7.098], [0.002, 4.007, -7.098], [4.01, 6.012, -5.677], [4.01, 2.002, -5.677], [8.02, 6.012, -5.677], [8.02, 2.002, -5.677], [6.015, 2.005, -4.253], [6.015, 6.015, -4.253], [2.005, 2.005, -4.253], [2.005, 6.015, -4.253], [6.015, 4.01, -2.835], [6.015, 0.0, -2.835], [2.005, 4.01, -2.835], [2.005, 0.0, -2.835], [0.0, 0.0, -1.418], [0.0, 4.01, -1.418], [4.01, 0.0, -1.418], [4.01, 4.01, -1.418], [0.0, 2.005, 0.0], [0.0, 6.015, 0.0], [4.01, 2.005, 0.0], [4.01, 6.015, 0.0], [2.005, 6.015, 1.418], [2.005, 2.005, 1.418], [6.015, 6.015, 1.418], [6.015, 2.005, 1.418], [2.005, 0.0, 2.835], [2.005, 4.01, 2.835], [6.015, 0.0, 2.835], [6.015, 4.01, 2.835], [4.01, 4.01, 4.253], [4.01, 0.0, 4.253], [8.019, 4.01, 4.253], [8.019, 0.0, 4.253], [4.009, 6.014, 5.678], [4.009, 2.005, 5.678], [8.018, 6.014, 5.678], [8.018, 2.005, 5.678], [6.013, 2.006, 7.101], [6.013, 6.015, 7.101], [2.004, 2.006, 7.101], [2.004, 6.015, 7.101], [6.01, 8.02, 8.519], [6.01, 4.01, 8.519], [2.001, 8.02, 8.519], [2.001, 4.01, 8.519], [8.014, 0.004, 10.043], [4.004, 0.004, 10.043], [4.004, 4.014, 10.043], [8.014, 4.014, 10.043], [4.002, 2.009, 11.691], [8.012, 2.009, 11.691], [8.012, 6.019, 11.691], [4.002, 6.019, 11.691], [1.997, 4.014, 11.738], [1.997, 0.005, 11.738], [6.007, 0.005, 11.738], [6.007, 4.014, 11.738], [1.996, 2.01, 13.071], [6.006, 6.02, 13.071], [1.996, 6.02, 13.071], [6.006, 2.01, 13.071], [1.995, 4.015, 14.623], [1.995, 0.005, 14.623], [6.005, 0.005, 14.623], [6.005, 4.015, 14.623], [8.01, 2.01, 14.636], [4.0, 6.02, 14.635], [8.01, 6.02, 14.635], [4.0, 2.01, 14.636], [4.0, 0.005, 16.036], [4.0, 4.015, 16.036], [8.009, 0.005, 16.036], [8.009, 4.015, 16.036], [3.999, 2.01, 17.5], [3.999, 6.019, 17.5], [8.009, 2.01, 17.5], [8.009, 6.019, 17.5], [6.004, 0.005, 17.499], [6.004, 4.015, 17.499], [1.994, 0.005, 17.499], [1.994, 4.015, 17.499], [1.994, 2.01, 18.963], [1.994, 6.02, 18.963], [6.004, 2.01, 18.963], [6.004, 6.02, 18.963]]}}, {"contact_face": "(110)", "contact_strains_percent": [1.7, -4.9], "area_angstrom2": 80.4, "formula": "As45Ga52Pt52Si20", "electron_barrier_eV": 0.85, "hole_barrier_eV": 0.38, "interface_energy_J_per_m2": 0.68, "k_mesh": [4, 4, 1], "largest_force_eV_per_angstrom": 0.08, "relaxation_settled": true, "thickest_mixed_layer_angstrom": 0.7, "contact_atoms": 72, "contact_atoms_over_3.6_angstrom_from_the_semiconductors": 48, "structure_from_the_learned_potential": {"lattice_angstrom": [[4.01, 8.019, 0.0], [-8.019, 4.01, 0.0], [2.449, 0.397, 41.56]], "species": ["Pt", "Pt", "Pt", "Pt", "Pt", "Pt", "Pt", "Pt", "Pt", "Pt", "Si", "Si", "Si", "Si", "Si", "Pt", "Pt", "Pt", "Pt", "Pt", "Pt", "Pt", "Pt", "Pt", "Pt", "Ga", "Ga", "Ga", "Ga", "Ga", "Ga", "Pt", "As", "As", "As", "As", "As", "Ga", "Ga", "Ga", "Ga", "Ga", "As", "As", "As", "As", "As", "Ga", "Ga", "Ga", "Ga", "Ga", "As", "As", "As", "As", "As", "Ga", "Ga", "Ga", "Ga", "Ga", "As", "As", "As", "As", "As", "Ga", "Ga", "Ga", "Ga", "Ga", "As", "As", "As", "As", "As", "Ga", "Ga", "Ga", "Ga", "Ga", "As", "As", "As", "As", "As", "Ga", "Ga", "Ga", "Ga", "Ga", "As", "As", "As", "As", "As", "Ga", "Ga", "Ga", "Ga", "Ga", "As", "As", "As", "As", "As", "Ga", "Ga", "Ga", "Ga", "Ga", "As", "As", "As", "As", "As", "Ga", "Ga", "Pt", "Ga", "Ga", "Ga", "Ga", "Pt", "Pt", "Pt", "Pt", "Pt", "Pt", "Pt", "Pt", "Pt", "Pt", "Si", "Si", "Si", "Si", "Si", "Pt", "Pt", "Pt", "Pt", "Pt", "Pt", "Pt", "Pt", "Pt", "Pt", "Si", "Si", "Si", "Si", "Si", "Pt", "Pt", "Pt", "Pt", "Pt", "Pt", "Pt", "Pt", "Pt", "Pt", "Si", "Si", "Si", "Si", "Si"], "cartesian_positions_angstrom": [[-4.118, 4.452, -17.97], [-3.725, 7.27, -17.953], [-6.935, 4.876, -17.943], [-0.529, 9.672, -17.942], [-1.724, 1.25, -17.904], [-3.34, 10.084, -17.902], [-0.922, 6.867, -17.884], [1.878, 6.481, -17.867], [1.478, 3.7, -17.828], [-1.317, 4.068, -17.831], [-5.332, 6.094, -16.465], [-2.125, 8.49, -16.426], [-2.914, 2.794, -16.407], [3.446, 7.656, -16.384], [0.3, 5.325, -16.347], [-4.192, 4.397, -15.153], [-6.939, 4.885, -15.138], [-3.721, 7.276, -15.103], [-0.566, 9.631, -15.026], [-3.384, 10.081, -14.975], [-1.792, 1.214, -14.927], [-1.373, 4.077, -14.897], [-0.973, 6.863, -14.891], [1.582, 3.726, -14.836], [1.841, 6.515, -14.806], [-0.113, 2.403, -13.492], [-2.852, 5.56, -13.452], [-5.556, 3.311, -13.36], [0.268, 5.146, -13.216], [0.499, 8.196, -13.165], [-4.561, 8.416, -13.092], [-3.938, 11.79, -12.86], [-4.112, 2.071, -11.561], [-3.943, 6.347, -11.417], [-4.105, 10.014, -11.287], [-0.038, 1.642, -11.246], [0.065, 6.375, -11.236], [-1.98, 9.879, -9.986], [-2.135, 2.038, -9.994], [-5.947, 5.917, -10.0], [-2.029, 6.125, -9.921], [1.985, 6.03, -9.806], [-2.002, 4.042, -8.578], [-5.984, 3.926, -8.568], [-6.014, 7.948, -8.534], [1.977, 8.076, -8.469], [-1.991, 8.027, -8.412], [-4.0, 4.005, -7.125], [-7.995, 4.026, -7.121], [-0.007, 3.986, -7.121], [-4.034, 8.016, -7.069], [0.014, 8.023, -7.02], [-4.004, 2.027, -5.657], [-4.012, 5.998, -5.674], [-4.016, 10.037, -5.679], [0.004, 2.001, -5.675], [0.001, 5.985, -5.669], [2.005, 6.015, -4.253], [-2.005, 2.005, -4.253], [-2.005, 6.015, -4.253], [-2.005, 10.024, -4.253], [-6.015, 6.015, -4.253], [2.005, 8.019, -2.835], [-2.005, 4.01, -2.835], [-2.005, 8.019, -2.835], [-6.015, 4.01, -2.835], [2.005, 4.01, -2.835], [-4.01, 8.019, -1.418], [4.01, 8.019, -1.418], [0.0, 4.01, -1.418], [0.0, 8.019, -1.418], [-4.01, 4.01, -1.418], [-4.01, 10.024, 0.0], [0.0, 2.005, 0.0], [0.0, 6.015, 0.0], [-4.01, 2.005, 0.0], [-4.01, 6.015, 0.0], [-2.005, 6.015, 1.418], [-2.005, 10.024, 1.418], [-6.015, 6.015, 1.418], [2.005, 6.015, 1.418], [-2.005, 2.005, 1.418], [-2.005, 8.019, 2.835], [-6.015, 4.01, 2.835], [2.005, 4.01, 2.835], [2.005, 8.019, 2.835], [-2.005, 4.01, 2.835], [0.0, 4.01, 4.253], [0.0, 8.019, 4.253], [-4.01, 4.01, 4.253], [-4.01, 8.019, 4.253], [0.0, 0.0, 4.253], [0.001, 6.016, 5.677], [-4.011, 2.008, 5.677], [-4.029, 6.001, 5.66], [-3.991, 10.038, 5.66], [-0.003, 2.0, 5.675], [2.034, 6.052, 7.075], [-2.031, 5.989, 7.074], [-6.022, 5.986, 7.102], [-2.006, 2.004, 7.102], [-2.004, 10.051, 7.109], [-5.998, 8.034, 8.429], [-2.015, 8.004, 8.447], [-2.039, 3.993, 8.534], [2.038, 8.039, 8.551], [-6.018, 4.01, 8.609], [0.032, 4.084, 9.826], [-4.017, 8.016, 9.853], [-0.028, 7.985, 9.864], [-3.997, 4.012, 10.06], [-0.009, 0.034, 10.081], [0.006, 6.011, 11.3], [0.249, 2.209, 11.348], [-0.302, 9.88, 11.357], [-4.142, 9.935, 11.393], [-3.98, 6.1, 11.401], [-1.959, 6.115, 12.804], [1.94, 5.784, 12.887], [-5.825, 6.44, 12.905], [-2.34, 9.405, 12.968], [0.572, 9.009, 13.419], [-0.561, 3.127, 13.463], [-6.066, 4.137, 13.579], [-1.341, 7.697, 14.689], [-4.095, 8.101, 14.803], [1.175, 4.486, 14.875], [1.564, 7.267, 14.895], [-1.687, 4.876, 14.929], [-3.692, 10.878, 14.977], [-4.895, 2.463, 15.039], [-4.425, 5.347, 15.084], [-2.078, 2.077, 15.124], [0.721, 1.706, 15.172], [-0.079, 6.099, 16.27], [-2.549, 9.223, 16.346], [-5.62, 6.964, 16.381], [3.124, 8.436, 16.428], [-3.291, 3.692, 16.436], [-1.289, 7.672, 17.781], [1.131, 4.468, 17.834], [-1.653, 4.878, 17.848], [1.501, 7.263, 17.841], [-4.081, 8.078, 17.896], [-0.905, 10.474, 17.894], [-3.701, 10.862, 17.893], [-4.48, 5.278, 17.926], [-2.095, 2.062, 17.938], [0.723, 1.652, 17.943], [-0.467, 3.276, 19.312], [0.3, 8.862, 19.295], [-2.861, 6.484, 19.302], [-6.097, 4.06, 19.328], [2.714, 5.664, 19.31], [0.722, 1.661, 20.783], [1.517, 7.266, 20.751], [-1.672, 4.867, 20.736], [-4.902, 2.455, 20.772], [-4.087, 8.077, 20.8], [1.133, 4.462, 20.779], [-2.092, 2.052, 20.763], [-1.284, 7.675, 20.747], [-4.487, 5.278, 20.773], [-3.699, 10.878, 20.777], [-0.058, 6.059, 22.218], [-3.29, 3.662, 22.202], [-2.499, 9.282, 22.233], [-5.691, 6.896, 22.249], [-0.888, 0.443, 22.224]]}, "structure_relaxed_in_r2scan": {"lattice_angstrom": [[4.01, 8.019, 0.0], [-8.019, 4.01, 0.0], [2.471, 0.396, 41.577]], "species": ["Pt", "Pt", "Pt", "Pt", "Pt", "Pt", "Pt", "Pt", "Pt", "Pt", "Si", "Si", "Si", "Si", "Si", "Pt", "Pt", "Pt", "Pt", "Pt", "Pt", "Pt", "Pt", "Pt", "Pt", "Ga", "Ga", "Ga", "Ga", "Ga", "Ga", "Pt", "As", "As", "As", "As", "As", "Ga", "Ga", "Ga", "Ga", "Ga", "As", "As", "As", "As", "As", "Ga", "Ga", "Ga", "Ga", "Ga", "As", "As", "As", "As", "As", "Ga", "Ga", "Ga", "Ga", "Ga", "As", "As", "As", "As", "As", "Ga", "Ga", "Ga", "Ga", "Ga", "As", "As", "As", "As", "As", "Ga", "Ga", "Ga", "Ga", "Ga", "As", "As", "As", "As", "As", "Ga", "Ga", "Ga", "Ga", "Ga", "As", "As", "As", "As", "As", "Ga", "Ga", "Ga", "Ga", "Ga", "As", "As", "As", "As", "As", "Ga", "Ga", "Ga", "Ga", "Ga", "As", "As", "As", "As", "As", "Ga", "Ga", "Pt", "Ga", "Ga", "Ga", "Ga", "Pt", "Pt", "Pt", "Pt", "Pt", "Pt", "Pt", "Pt", "Pt", "Pt", "Si", "Si", "Si", "Si", "Si", "Pt", "Pt", "Pt", "Pt", "Pt", "Pt", "Pt", "Pt", "Pt", "Pt", "Si", "Si", "Si", "Si", "Si", "Pt", "Pt", "Pt", "Pt", "Pt", "Pt", "Pt", "Pt", "Pt", "Pt", "Si", "Si", "Si", "Si", "Si"], "cartesian_positions_angstrom": [[-4.141, 4.464, -17.975], [-3.754, 7.274, -17.972], [-6.958, 4.872, -17.95], [-0.536, 9.686, -17.958], [-1.742, 1.253, -17.912], [-3.354, 10.077, -17.917], [-0.952, 6.878, -17.896], [1.854, 6.481, -17.869], [1.45, 3.693, -17.848], [-1.339, 4.075, -17.862], [-5.361, 6.096, -16.455], [-2.149, 8.494, -16.422], [-2.928, 2.797, -16.401], [3.418, 7.675, -16.384], [0.271, 5.336, -16.338], [-4.188, 4.425, -15.144], [-6.95, 4.883, -15.13], [-3.76, 7.305, -15.102], [-0.583, 9.648, -15.055], [-3.354, 10.153, -15.012], [-1.82, 1.202, -14.94], [-1.372, 4.063, -14.933], [-0.987, 6.864, -14.894], [1.5, 3.704, -14.899], [1.839, 6.489, -14.816], [-0.15, 2.373, -13.477], [-2.86, 5.613, -13.446], [-5.466, 3.298, -13.31], [0.228, 5.139, -13.207], [0.448, 8.248, -13.163], [-4.663, 8.744, -13.292], [-3.836, 11.764, -12.79], [-4.073, 2.076, -11.489], [-3.897, 6.419, -11.391], [-4.072, 9.935, -11.229], [-0.005, 1.655, -11.222], [0.068, 6.394, -11.232], [-1.936, 9.858, -9.941], [-2.103, 2.006, -9.962], [-5.9, 5.906, -10.012], [-2.016, 6.095, -9.907], [1.993, 6.021, -9.803], [-1.983, 4.023, -8.561], [-5.979, 3.922, -8.562], [-6.013, 7.935, -8.534], [1.985, 8.056, -8.454], [-1.979, 7.994, -8.391], [-3.992, 3.994, -7.122], [-7.988, 4.02, -7.113], [0.005, 3.976, -7.113], [-4.034, 8.008, -7.072], [0.023, 8.014, -7.008], [-4.002, 2.021, -5.652], [-4.013, 5.994, -5.674], [-4.014, 10.03, -5.679], [0.005, 1.996, -5.67], [0.006, 5.977, -5.663], [2.005, 6.015, -4.253], [-2.005, 2.005, -4.253], [-2.005, 6.015, -4.253], [-2.005, 10.024, -4.253], [-6.015, 6.015, -4.253], [2.005, 8.019, -2.835], [-2.005, 4.01, -2.835], [-2.005, 8.019, -2.835], [-6.015, 4.01, -2.835], [2.005, 4.01, -2.835], [-4.01, 8.019, -1.418], [4.01, 8.019, -1.418], [0.0, 4.01, -1.418], [0.0, 8.019, -1.418], [-4.01, 4.01, -1.418], [-4.01, 10.024, 0.0], [0.0, 2.005, 0.0], [0.0, 6.015, 0.0], [-4.01, 2.005, 0.0], [-4.01, 6.015, 0.0], [-2.005, 6.015, 1.418], [-2.005, 10.024, 1.418], [-6.015, 6.015, 1.418], [2.005, 6.015, 1.418], [-2.005, 2.005, 1.418], [-2.005, 8.019, 2.835], [-6.015, 4.01, 2.835], [2.005, 4.01, 2.835], [2.005, 8.019, 2.835], [-2.005, 4.01, 2.835], [0.0, 4.01, 4.253], [0.0, 8.019, 4.253], [-4.01, 4.01, 4.253], [-4.01, 8.019, 4.253], [0.0, 0.0, 4.253], [-0.0, 6.018, 5.679], [-4.008, 2.009, 5.68], [-4.03, 6.003, 5.662], [-3.99, 10.039, 5.661], [-0.005, 2.0, 5.678], [2.034, 6.054, 7.071], [-2.034, 5.989, 7.07], [-6.022, 5.988, 7.102], [-2.005, 2.004, 7.104], [-2.001, 10.052, 7.106], [-5.996, 8.043, 8.428], [-2.019, 8.005, 8.444], [-2.035, 3.999, 8.528], [2.038, 8.036, 8.548], [-6.016, 4.011, 8.602], [0.034, 4.087, 9.826], [-4.018, 8.023, 9.856], [-0.031, 7.976, 9.856], [-3.996, 4.009, 10.046], [-0.003, 0.046, 10.069], [0.005, 6.016, 11.307], [0.222, 2.212, 11.329], [-0.283, 9.874, 11.342], [-4.129, 9.955, 11.395], [-3.961, 6.095, 11.369], [-1.978, 6.129, 12.802], [1.947, 5.802, 12.889], [-5.824, 6.409, 12.871], [-2.314, 9.406, 12.958], [0.581, 9.008, 13.412], [-0.575, 3.105, 13.446], [-6.064, 4.115, 13.561], [-1.346, 7.697, 14.732], [-4.112, 8.083, 14.819], [1.169, 4.462, 14.874], [1.558, 7.266, 14.908], [-1.687, 4.865, 14.921], [-3.706, 10.86, 14.964], [-4.907, 2.447, 15.048], [-4.45, 5.33, 15.079], [-2.076, 2.071, 15.121], [0.722, 1.686, 15.159], [-0.08, 6.084, 16.235], [-2.566, 9.218, 16.313], [-5.636, 6.945, 16.37], [3.126, 8.426, 16.409], [-3.292, 3.699, 16.411], [-1.284, 7.669, 17.768], [1.12, 4.475, 17.844], [-1.663, 4.874, 17.847], [1.509, 7.266, 17.845], [-4.086, 8.079, 17.874], [-0.896, 10.475, 17.889], [-3.687, 10.865, 17.883], [-4.482, 5.281, 17.924], [-2.09, 2.062, 17.93], [0.721, 1.654, 17.94], [-0.47, 3.27, 19.314], [0.302, 8.865, 19.286], [-2.87, 6.483, 19.295], [-6.096, 4.061, 19.327], [2.721, 5.666, 19.301], [0.728, 1.662, 20.792], [1.52, 7.271, 20.752], [-1.676, 4.87, 20.741], [-4.903, 2.458, 20.769], [-4.087, 8.079, 20.796], [1.13, 4.464, 20.776], [-2.089, 2.056, 20.759], [-1.281, 7.675, 20.722], [-4.486, 5.276, 20.776], [-3.697, 10.881, 20.78], [-0.059, 6.065, 22.213], [-3.29, 3.659, 22.206], [-2.501, 9.286, 22.234], [-5.688, 6.891, 22.252], [-0.887, 0.444, 22.229]]}}, {"contact_face": "(001)", "contact_strains_percent": [1.7, 1.7], "area_angstrom2": 80.4, "formula": "As35Ga42Pt51Si20", "electron_barrier_eV": 0.89, "hole_barrier_eV": 0.34, "interface_energy_J_per_m2": 0.7, "rough_electron_barriers_at_the_semiconductors_upper_and_lower_faces_from_the_field_in_its_middle_eV": [0.81, 0.96], "k_mesh": [4, 4, 1], "largest_force_eV_per_angstrom": 0.042, "relaxation_settled": true, "thickest_mixed_layer_angstrom": 0.7, "contact_atoms": 71, "contact_atoms_over_3.6_angstrom_from_the_semiconductors": 47, "structure_from_the_learned_potential": {"lattice_angstrom": [[4.01, 8.019, 0.0], [-8.019, 4.01, 0.0], [-2.519, -0.738, 35.712]], "species": ["Pt", "Pt", "Pt", "Pt", "Pt", "Pt", "Pt", "Pt", "Pt", "Pt", "Si", "Si", "Si", "Si", "Si", "Pt", "Pt", "Pt", "Pt", "Pt", "Pt", "Pt", "Pt", "Pt", "Pt", "Ga", "Ga", "Ga", "Ga", "Ga", "Ga", "As", "As", "As", "As", "As", "Ga", "Ga", "Ga", "Ga", "Ga", "As", "As", "As", "As", "As", "Ga", "Ga", "Ga", "Ga", "Ga", "As", "As", "As", "As", "As", "Ga", "Ga", "Ga", "Ga", "Ga", "As", "As", "As", "As", "As", "Ga", "Ga", "Ga", "Ga", "Ga", "As", "As", "As", "As", "As", "Ga", "Ga", "Ga", "Ga", "Ga", "As", "As", "As", "As", "As", "Ga", "Ga", "Ga", "Ga", "Ga", "As", "As", "As", "As", "As", "Ga", "Ga", "Pt", "Ga", "Ga", "Ga", "Ga", "Pt", "Pt", "Pt", "Pt", "Pt", "Pt", "Pt", "Pt", "Pt", "Pt", "Si", "Si", "Si", "Si", "Si", "Pt", "Pt", "Pt", "Pt", "Pt", "Pt", "Pt", "Pt", "Pt", "Pt", "Si", "Si", "Si", "Si", "Si", "Pt", "Pt", "Pt", "Pt", "Pt", "Pt", "Pt", "Pt", "Pt", "Pt", "Si", "Si", "Si", "Si", "Si"], "cartesian_positions_angstrom": [[-2.003, 6.007, -14.972], [-1.601, 8.816, -14.945], [-2.399, 3.199, -14.947], [1.217, 8.398, -14.907], [-5.214, 3.618, -14.903], [-8.011, 3.998, -14.874], [0.81, 5.601, -14.859], [-4.811, 6.408, -14.85], [-4.413, 9.233, -14.857], [0.414, 2.774, -14.844], [-4.004, 2.001, -13.435], [-3.269, 7.661, -13.389], [-0.732, 4.354, -13.393], [2.431, 6.836, -13.329], [-6.423, 5.175, -13.321], [-2.001, 6.004, -12.191], [-1.621, 8.851, -12.088], [-2.377, 3.16, -12.084], [1.16, 8.441, -11.976], [-5.154, 3.569, -11.959], [0.794, 5.64, -11.952], [-4.792, 6.369, -11.938], [-8.014, 4.002, -11.884], [-4.398, 9.28, -11.867], [0.399, 2.734, -11.87], [-0.639, 7.152, -10.488], [-3.351, 4.861, -10.478], [-1.424, 1.744, -10.229], [-2.572, 10.266, -10.226], [-6.192, 6.168, -9.875], [2.178, 5.843, -9.879], [-2.087, 3.781, -8.614], [-1.917, 8.227, -8.625], [2.098, 7.951, -8.561], [-6.1, 4.061, -8.558], [-6.012, 8.012, -8.341], [-4.037, 3.903, -7.136], [0.033, 8.121, -7.143], [-0.102, 4.094, -7.088], [-3.903, 7.93, -7.09], [-8.018, 4.007, -7.04], [-4.01, 2.001, -5.629], [-3.993, 5.932, -5.694], [-3.984, 9.984, -5.678], [-0.024, 2.039, -5.678], [-0.016, 6.093, -5.695], [2.005, 6.015, -4.253], [-2.005, 2.005, -4.253], [-2.005, 6.015, -4.253], [-2.005, 10.024, -4.253], [-6.015, 6.015, -4.253], [2.005, 8.019, -2.835], [-2.005, 4.01, -2.835], [-2.005, 8.019, -2.835], [-6.015, 4.01, -2.835], [2.005, 4.01, -2.835], [-4.01, 8.019, -1.418], [4.01, 8.019, -1.418], [0.0, 4.01, -1.418], [0.0, 8.019, -1.418], [-4.01, 4.01, -1.418], [-4.01, 10.024, 0.0], [0.0, 2.005, 0.0], [0.0, 6.015, 0.0], [-4.01, 2.005, 0.0], [-4.01, 6.015, 0.0], [-2.005, 6.015, 1.418], [-2.005, 10.024, 1.418], [-6.015, 6.015, 1.418], [2.005, 6.015, 1.418], [-2.005, 2.005, 1.418], [-2.005, 8.019, 2.835], [-6.015, 4.01, 2.835], [2.005, 4.01, 2.835], [2.005, 8.019, 2.835], [-2.005, 4.01, 2.835], [0.0, 4.01, 4.253], [0.0, 8.019, 4.253], [-4.01, 4.01, 4.253], [-4.01, 8.019, 4.253], [0.0, 0.0, 4.253], [-0.003, 6.014, 5.742], [-3.998, 2.01, 5.617], [-3.975, 6.026, 5.701], [-4.044, 10.013, 5.691], [-0.004, 1.995, 5.63], [-1.986, 10.096, 7.002], [-2.01, 2.002, 7.031], [-6.026, 5.979, 7.035], [2.008, 6.024, 7.205], [-2.008, 6.048, 7.223], [1.719, 3.872, 8.513], [-1.772, 8.215, 8.511], [-2.132, 3.93, 8.556], [2.024, 8.101, 8.565], [-5.994, 4.005, 8.472], [0.045, 0.098, 9.954], [-0.312, 3.4, 10.109], [0.174, 8.449, 10.067], [-4.048, 3.763, 10.079], [-5.453, 7.002, 10.583], [-2.588, 9.136, 10.626], [-0.082, 6.146, 10.74], [0.637, 1.686, 11.839], [-2.121, 2.091, 11.952], [-0.86, 10.498, 12.052], [-3.715, 10.893, 12.084], [-1.717, 4.867, 12.143], [-4.477, 5.264, 12.071], [1.091, 4.468, 12.194], [1.568, 7.352, 12.24], [-4.105, 8.094, 12.291], [-1.306, 7.72, 12.336], [-6.123, 4.097, 13.434], [-0.575, 3.207, 13.502], [0.375, 8.971, 13.541], [-2.914, 6.432, 13.598], [2.696, 5.698, 13.594], [0.689, 1.661, 14.936], [-0.9, 10.482, 14.999], [-3.687, 10.898, 15.004], [-4.541, 5.262, 15.012], [1.073, 4.461, 15.051], [-2.1, 2.063, 15.06], [-1.72, 4.846, 15.065], [1.509, 7.283, 15.078], [-1.308, 7.664, 15.106], [-4.128, 8.082, 15.103], [-2.507, 9.293, 16.472], [3.131, 8.492, 16.466], [-3.321, 3.66, 16.473], [-5.75, 6.863, 16.461], [-0.105, 6.06, 16.492], [-3.711, 10.89, 17.908], [-2.105, 2.057, 17.961], [-4.526, 5.269, 17.892], [1.089, 4.462, 17.946], [-1.307, 7.671, 17.935], [-4.124, 8.081, 17.926], [1.506, 7.275, 17.928], [-0.903, 10.477, 17.907], [0.69, 1.667, 17.935], [-1.714, 4.857, 17.956], [0.306, 8.871, 19.392], [-6.13, 4.075, 19.373], [-0.507, 3.26, 19.418], [-2.911, 6.466, 19.376], [2.696, 5.68, 19.388]]}, "structure_relaxed_in_r2scan": {"lattice_angstrom": [[4.01, 8.019, 0.0], [-8.019, 4.01, 0.0], [-2.51, -0.755, 35.733]], "species": ["Pt", "Pt", "Pt", "Pt", "Pt", "Pt", "Pt", "Pt", "Pt", "Pt", "Si", "Si", "Si", "Si", "Si", "Pt", "Pt", "Pt", "Pt", "Pt", "Pt", "Pt", "Pt", "Pt", "Pt", "Ga", "Ga", "Ga", "Ga", "Ga", "Ga", "As", "As", "As", "As", "As", "Ga", "Ga", "Ga", "Ga", "Ga", "As", "As", "As", "As", "As", "Ga", "Ga", "Ga", "Ga", "Ga", "As", "As", "As", "As", "As", "Ga", "Ga", "Ga", "Ga", "Ga", "As", "As", "As", "As", "As", "Ga", "Ga", "Ga", "Ga", "Ga", "As", "As", "As", "As", "As", "Ga", "Ga", "Ga", "Ga", "Ga", "As", "As", "As", "As", "As", "Ga", "Ga", "Ga", "Ga", "Ga", "As", "As", "As", "As", "As", "Ga", "Ga", "Pt", "Ga", "Ga", "Ga", "Ga", "Pt", "Pt", "Pt", "Pt", "Pt", "Pt", "Pt", "Pt", "Pt", "Pt", "Si", "Si", "Si", "Si", "Si", "Pt", "Pt", "Pt", "Pt", "Pt", "Pt", "Pt", "Pt", "Pt", "Pt", "Si", "Si", "Si", "Si", "Si", "Pt", "Pt", "Pt", "Pt", "Pt", "Pt", "Pt", "Pt", "Pt", "Pt", "Si", "Si", "Si", "Si", "Si"], "cartesian_positions_angstrom": [[-2.002, 6.015, -14.983], [-1.611, 8.824, -14.964], [-2.39, 3.208, -14.966], [1.212, 8.405, -14.917], [-5.21, 3.626, -14.921], [-8.011, 4.012, -14.877], [0.81, 5.612, -14.873], [-4.809, 6.416, -14.88], [-4.42, 9.242, -14.868], [0.422, 2.785, -14.851], [-4.004, 2.005, -13.446], [-3.271, 7.666, -13.398], [-0.735, 4.361, -13.396], [2.438, 6.858, -13.311], [-6.432, 5.173, -13.306], [-2.003, 6.012, -12.194], [-1.629, 8.861, -12.119], [-2.371, 3.162, -12.107], [1.149, 8.437, -11.978], [-5.15, 3.588, -11.975], [0.793, 5.648, -11.964], [-4.794, 6.374, -11.958], [-8.015, 4.012, -11.863], [-4.4, 9.288, -11.888], [0.397, 2.737, -11.882], [-0.666, 7.197, -10.488], [-3.333, 4.834, -10.48], [-1.478, 1.732, -10.219], [-2.52, 10.27, -10.226], [-6.192, 6.152, -9.872], [2.18, 5.856, -9.875], [-2.093, 3.768, -8.592], [-1.909, 8.241, -8.587], [2.106, 7.953, -8.526], [-6.107, 4.053, -8.533], [-6.012, 8.011, -8.343], [-4.038, 3.9, -7.121], [0.032, 8.114, -7.119], [-0.105, 4.083, -7.091], [-3.899, 7.933, -7.091], [-8.016, 4.002, -7.01], [-4.009, 1.999, -5.617], [-3.996, 5.936, -5.691], [-3.987, 9.975, -5.666], [-0.021, 2.042, -5.668], [-0.012, 6.081, -5.69], [2.005, 6.015, -4.253], [-2.005, 2.005, -4.253], [-2.005, 6.015, -4.253], [-2.005, 10.024, -4.253], [-6.015, 6.015, -4.253], [2.005, 8.019, -2.835], [-2.005, 4.01, -2.835], [-2.005, 8.019, -2.835], [-6.015, 4.01, -2.835], [2.005, 4.01, -2.835], [-4.01, 8.019, -1.418], [4.01, 8.019, -1.418], [0.0, 4.01, -1.418], [0.0, 8.019, -1.418], [-4.01, 4.01, -1.418], [-4.01, 10.024, 0.0], [0.0, 2.005, 0.0], [0.0, 6.015, 0.0], [-4.01, 2.005, 0.0], [-4.01, 6.015, 0.0], [-2.005, 6.015, 1.418], [-2.005, 10.024, 1.418], [-6.015, 6.015, 1.418], [2.005, 6.015, 1.418], [-2.005, 2.005, 1.418], [-2.005, 8.019, 2.835], [-6.015, 4.01, 2.835], [2.005, 4.01, 2.835], [2.005, 8.019, 2.835], [-2.005, 4.01, 2.835], [0.0, 4.01, 4.253], [0.0, 8.019, 4.253], [-4.01, 4.01, 4.253], [-4.01, 8.019, 4.253], [0.0, 0.0, 4.253], [-0.006, 6.014, 5.737], [-4.002, 2.017, 5.62], [-3.981, 6.028, 5.699], [-4.046, 10.015, 5.686], [-0.011, 2.0, 5.628], [-1.992, 10.098, 7.0], [-2.016, 2.014, 7.034], [-6.036, 5.985, 7.024], [2.001, 6.019, 7.191], [-2.008, 6.058, 7.211], [1.71, 3.869, 8.512], [-1.799, 8.219, 8.494], [-2.14, 3.953, 8.564], [2.038, 8.096, 8.529], [-6.016, 4.021, 8.465], [0.017, 0.11, 9.953], [-0.328, 3.392, 10.123], [0.175, 8.417, 10.033], [-4.092, 3.791, 10.052], [-5.436, 7.006, 10.573], [-2.591, 9.119, 10.608], [-0.075, 6.121, 10.729], [0.647, 1.682, 11.889], [-2.117, 2.068, 11.996], [-0.848, 10.474, 12.035], [-3.711, 10.881, 12.069], [-1.712, 4.841, 12.157], [-4.472, 5.261, 12.081], [1.095, 4.446, 12.216], [1.553, 7.333, 12.233], [-4.095, 8.085, 12.286], [-1.3, 7.695, 12.321], [-6.115, 4.073, 13.398], [-0.567, 3.195, 13.492], [0.36, 8.944, 13.534], [-2.908, 6.426, 13.585], [2.709, 5.703, 13.571], [0.709, 1.656, 14.949], [-0.904, 10.491, 14.989], [-3.688, 10.893, 14.997], [-4.523, 5.258, 15.016], [1.09, 4.46, 15.064], [-2.097, 2.056, 15.049], [-1.703, 4.845, 15.066], [1.515, 7.279, 15.075], [-1.3, 7.668, 15.094], [-4.114, 8.076, 15.094], [-2.499, 9.287, 16.464], [3.127, 8.484, 16.462], [-3.316, 3.653, 16.466], [-5.732, 6.866, 16.464], [-0.096, 6.065, 16.494], [-3.706, 10.884, 17.901], [-2.102, 2.056, 17.964], [-4.517, 5.263, 17.898], [1.094, 4.462, 17.962], [-1.297, 7.668, 17.935], [-4.113, 8.076, 17.921], [1.513, 7.274, 17.935], [-0.901, 10.472, 17.897], [0.698, 1.66, 17.922], [-1.702, 4.857, 17.956], [0.313, 8.86, 19.411], [-6.12, 4.059, 19.381], [-0.504, 3.25, 19.437], [-2.903, 6.464, 19.391], [2.704, 5.678, 19.406]]}}], "notes_on_the_results": {"notes": ["the search could add or remove atoms at the chemical potentials given, as if from a reservoir, and the interface energy includes what that gained; had the two crystals been their only source, with pure elements left over, the same cells would give 1.49 J/m², or less if those elements reacted in turn", "the learned potential has this contact's own cell up to 4% from r²SCAN's, so its choice of cells, and the strain energy that the interface energy rests on, are less sure", "the calculated gap is 0.2 to 0.4 eV narrower than the measured one"]}, "run_times": ["structure search with the learned potential PET-MAD, 6 runs (116 to 181 atoms): 487 to 1,656 s each on 16 vCPUs (AMD EPYC).", "r²SCAN relaxation in our DFT code, 4 runs (116 to 169 atoms): 158 to 281 s each on 16 vCPUs (AMD EPYC).", "r²SCAN single point in our DFT code (116 atoms): 717 s on 16 vCPUs (AMD EPYC).", "r²SCAN single point in our DFT code (116 atoms): 256 s on 16 vCPUs (AMD EPYC).", "r²SCAN single point in our DFT code, 2 runs (148 to 169 atoms): 202 to 325 s each on 60 vCPUs (AMD EPYC)."]}